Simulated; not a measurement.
{"material": "amorphous SiO₂/largely crystalline HfO₂ with an oxide layer of 50% Dy and 50% Lu", "family": "dipole layers between amorphous silica and largely crystalline hafnia", "design": {"dopant": "Lu", "codopant": "Dy", "share": 50}, "added_cations_1e14_per_cm2": {"Dy": 3.63, "Lu": 3.63}, "method": "Learned potentials made this structure. NEP89 quenched the two films, and PET-MAD relaxed them, and then, with every mass set to 25 u, melted the middle of the stack at 5000 K, held it at 3200 K for 4.5 ps, cooled it to 1400 K in 9 ps and then to 100 K, and relaxed it. r²SCAN in our DFT code at 500 eV (PAW, Γ point, dipole correction) then relaxed it for up to 12 steps, towards 0.12 eV/Å. Atoms tagged 0 stayed where the potentials put them, and those tagged 2 moved as one body. The undoped stacks' and crystalline oxides' values were calculated beforehand in our DFT code, with the same PAW files. A threshold shift is the vacuum step of a blank, which is the same stack with a layer of HfO₂, less this stack's. The learned potential is poor for open 4f shells, so it melted Y in place of Dy, and only the DFT relaxation tells the two apart. There Dy is trivalent, with its 4f electrons held in the core, so their levels are left out of the gap.", "check_against_measurements": "This method missed its check: for six elements, differences between mean shifts were 0.32 V off, where 0.25 was allowed and predicting no change gives 0.44. That supports a large change's direction, and not its size. The other quantities are unchecked. Measured with Dy alone, in other stacks: about −0.25 V from a 1 nm cap, of which an unknown share reached the interface (Van Elshocht et al., Journal of Vacuum Science and Technology B 27, 209, 2009). No measured shift was compared for Lu.", "limits": "There is no silicon channel, gate metal or fixed charge, and the layer was put at the interface by hand. The potentials have no explicit long-range electrostatics. PET-MAD's energies favour large dipoles more than r²SCAN's do, so it probably exaggerates differences between layers. The slab's free faces can set its gap. The melt's height is fixed by an assumed volume for each oxide, which the added thickness mostly repeats.", "note": "This is one small glass. Its step scatters from glass to glass by 0.6 to 1.2 V, depending on the layer, so only the mean of many is a prediction. A state's shares are as our DFT code divides it among the atoms, and another division would give other shares.", "caution": "Some of these results are doubtful; see the notes after them.", "zero_of_the_shifts": "The blank only adds HfO₂ to HfO₂, which should shift nothing, yet its vacuum step lies 0.26 ± 0.05 V from that of the stack with no layer, for an unknown cause. So the zero of these shifts is unsure by about that much, and those from the blank were mostly more negative than the measured ones.", "threshold_shift_of_all_cells_V": {"mean": -0.386, "standard_error": 0.072, "cells": 128, "mean_from_the_stack_with_no_layer": -0.121}, "r2SCAN": {"vacuum_step_hafnia_less_silica_eV": -1.899, "slab_gap_eV": 4.081, "highest_filled_state_shares": {"Si": 0.01, "O": 0.94, "Hf": 0.02, "Dy": 0.01, "Lu": 0.03}, "lowest_empty_state_shares": {"Si": 0.0, "O": 0.42, "Hf": 0.57, "Dy": 0.01, "Lu": 0.0}, "threshold_shift_V": 0.104, "largest_force_left_eV_per_angstrom": 0.103, "dopants": {"Dy": {"effective_coordination_number": 5.22, "oxygen_bond_angstrom": 2.261, "share_of_its_oxygens_on_Si": 0.43, "share_of_its_oxygens_on_Hf": 0.52}, "Lu": {"effective_coordination_number": 4.97, "oxygen_bond_angstrom": 2.185, "share_of_its_oxygens_on_Si": 0.75, "share_of_its_oxygens_on_Hf": 0.19}}, "Si_O_Si_bridges": 41, "oxygens_on_one_Si": 15, "O_O_bonds": 0}, "structure_from_the_learned_potentials": {"cell_angstrom": [10.5, 10.5, 29.0], "elements": "Si O O Si O O Si O O O O O O O O O O O Si Si O Si O O O O Si Si O O Si O O Si Si O Si O Si Si O O O O Si Si O O O O O O O Si Si O O O Si Si Si O O Si O O O Si O O O Si O O O O Hf O O O O Hf O O O O Hf O O O O O O Hf O Hf O O Hf O O O O Hf Hf Hf Hf Hf O Hf Hf Hf Hf O Hf Hf Hf O Hf O O O O Hf O Hf O O O O O O O O O O Hf O O Hf O Hf O O Dy O Dy O O O Lu Dy O Lu O Lu O O O O O Lu O Dy", "tags": "00100110100011011001000010011011101100100111100001101101110010010111010111121121111211222212122221221222112121112122112211122111221212221122211211111111111111111111", "positions_angstrom": [[9.808, 4.388, 6.097], [6.827, 3.411, 7.891], [10.048, 6.105, 16.288], [0.954, 9.727, 6.545], [6.502, 7.398, 5.549], [5.087, 7.436, 9.79], [1.785, 6.505, 9.77], [2.878, 5.903, 8.453], [8.592, 7.596, 9.868], [0.759, 0.532, 5.559], [5.803, 4.938, 6.101], [9.678, 7.114, 7.553], [4.609, 4.759, 12.379], [3.2, 1.245, 9.267], [9.866, 4.404, 7.712], [2.63, 7.952, 9.464], [8.869, 1.643, 12.16], [4.779, 7.23, 7.386], [6.358, 0.833, 6.533], [6.233, 0.573, 14.99], [8.28, 4.0, 5.703], [10.03, 7.358, 5.989], [0.396, 3.266, 5.604], [7.738, 0.859, 7.431], [6.194, 4.689, 10.235], [0.888, 8.255, 5.863], [6.811, 3.658, 6.294], [9.538, 7.625, 11.207], [1.32, 9.606, 13.266], [4.859, 0.7, 7.249], [0.163, 4.077, 9.073], [4.037, 8.762, 11.876], [7.222, 4.695, 12.702], [3.263, 0.778, 7.683], [5.842, 3.388, 9.266], [2.552, 5.882, 11.202], [3.914, 7.117, 8.729], [10.159, 9.804, 7.567], [3.015, 2.926, 9.421], [6.037, 6.415, 6.744], [4.265, 3.652, 8.71], [9.575, 4.455, 13.836], [5.802, 2.068, 10.208], [1.598, 3.382, 8.859], [3.046, 4.493, 12.023], [0.844, 1.93, 6.409], [7.196, 6.24, 7.903], [6.655, 10.052, 5.552], [10.175, 5.834, 5.423], [0.777, 1.116, 11.449], [0.476, 5.555, 9.621], [2.39, 1.992, 6.972], [0.658, 7.625, 10.848], [1.424, 0.703, 12.913], [7.415, 8.677, 5.946], [9.246, 6.26, 12.022], [9.905, 3.157, 10.185], [6.306, 9.513, 11.089], [9.21, 0.554, 8.078], [8.287, 7.394, 8.321], [9.836, 1.671, 10.858], [6.299, 2.237, 5.688], [8.869, 8.301, 5.302], [5.404, 8.158, 11.204], [10.222, 1.77, 7.609], [6.098, 6.887, 11.966], [9.16, 8.868, 12.132], [6.026, 5.253, 11.757], [7.6, 8.695, 7.588], [9.207, 0.645, 9.713], [2.43, 9.941, 7.213], [8.51, 5.532, 13.253], [7.886, 5.86, 17.755], [6.243, 9.828, 16.058], [10.195, 3.407, 16.159], [6.238, 9.112, 23.687], [6.333, 4.535, 18.308], [6.393, 5.538, 19.994], [2.74, 9.115, 23.689], [1.076, 5.336, 18.117], [4.454, 8.336, 17.94], [9.656, 9.632, 18.156], [4.454, 0.396, 17.993], [4.484, 6.709, 21.685], [9.792, 8.161, 19.572], [9.605, 8.967, 16.124], [4.483, 2.711, 23.261], [9.736, 6.673, 23.646], [0.986, 9.434, 21.876], [2.736, 3.86, 23.699], [7.881, 3.353, 17.836], [6.234, 1.418, 23.632], [2.711, 8.086, 19.777], [2.737, 0.049, 22.156], [0.979, 1.464, 21.676], [6.238, 0.05, 22.159], [4.482, 1.459, 21.675], [2.575, 3.688, 16.266], [9.738, 0.053, 22.162], [9.738, 9.117, 23.694], [9.646, 5.639, 19.911], [4.487, 9.432, 21.87], [7.987, 1.462, 21.68], [4.488, 7.965, 23.266], [0.944, 1.538, 19.576], [6.18, 9.608, 18.097], [0.984, 2.711, 23.266], [8.53, 7.257, 16.16], [6.231, 3.86, 23.689], [1.01, 6.907, 19.479], [8.026, 7.035, 19.577], [9.649, 4.425, 17.736], [7.989, 7.966, 23.266], [7.816, 0.957, 14.643], [6.235, 5.3, 22.165], [2.735, 5.301, 22.171], [2.791, 4.386, 18.112], [10.155, 2.936, 19.095], [0.987, 7.968, 23.271], [9.734, 1.421, 23.636], [2.634, 10.096, 16.136], [2.714, 0.265, 20.0], [2.734, 2.693, 19.133], [9.736, 5.303, 22.172], [7.99, 6.712, 21.684], [2.768, 9.548, 18.15], [9.771, 0.365, 20.027], [6.219, 8.078, 19.728], [7.987, 4.186, 21.879], [7.99, 9.434, 21.874], [2.804, 5.559, 19.987], [2.737, 6.672, 23.642], [6.159, 0.324, 19.963], [2.732, 1.418, 23.627], [0.986, 4.187, 21.884], [6.24, 6.67, 23.636], [4.434, 7.037, 19.54], [5.753, 2.945, 19.29], [4.482, 4.183, 21.874], [7.985, 2.714, 23.266], [9.734, 3.862, 23.698], [4.444, 1.493, 19.611], [0.758, 1.498, 14.177], [0.982, 6.714, 21.688], [4.665, 0.627, 11.548], [8.019, 0.276, 18.01], [1.153, 8.686, 15.427], [1.23, 8.172, 17.733], [8.0, 6.599, 14.387], [0.888, 0.289, 18.024], [1.021, 4.921, 14.93], [3.081, 1.643, 15.297], [7.874, 8.293, 17.875], [7.78, 10.339, 12.513], [3.012, 1.08, 13.015], [9.362, 2.387, 14.426], [4.542, 5.455, 17.958], [5.2, 1.733, 15.442], [3.041, 3.196, 11.019], [1.682, 6.947, 14.263], [2.185, 4.202, 13.314], [2.166, 7.86, 12.384], [5.809, 0.184, 13.417], [8.007, 1.826, 19.451]]}, "structure_after_r2SCAN": {"cell_angstrom": [10.5, 10.5, 29.0], "elements": "Si O O Si O O Si O O O O O O O O O O O Si Si O Si O O O O Si Si O O Si O O Si Si O Si O Si Si O O O O Si Si O O O O O O O Si Si O O O Si Si Si O O Si O O O Si O O O Si O O O O Hf O O O O Hf O O O O Hf O O O O O O Hf O Hf O O Hf O O O O Hf Hf Hf Hf Hf O Hf Hf Hf Hf O Hf Hf Hf O Hf O O O O Hf O Hf O O O O O O O O O O Hf O O Hf O Hf O O Dy O Dy O O O Lu Dy O Lu O Lu O O O O O Lu O Dy", "tags": "00100110100011011001000010011011101100100111100001101101110010010111010111121121111211222212122221221222112121112122112211122111221212221122211211111111111111111111", "positions_angstrom": [[9.808, 4.388, 6.097], [6.827, 3.411, 7.891], [10.081, 6.471, 15.95], [0.954, 9.727, 6.545], [6.502, 7.398, 5.549], [5.112, 7.381, 9.768], [1.775, 6.534, 9.734], [2.878, 5.903, 8.453], [8.59, 7.675, 9.847], [0.759, 0.532, 5.559], [5.803, 4.938, 6.101], [9.678, 7.114, 7.553], [4.638, 4.876, 12.34], [3.215, 1.254, 9.265], [9.866, 4.404, 7.712], [2.668, 7.975, 9.468], [9.038, 1.753, 12.111], [4.779, 7.23, 7.386], [6.358, 0.833, 6.533], [6.286, 0.838, 14.669], [8.28, 4.0, 5.703], [10.03, 7.358, 5.989], [0.396, 3.266, 5.604], [7.738, 0.859, 7.431], [6.194, 4.712, 10.19], [0.888, 8.255, 5.863], [6.811, 3.658, 6.294], [9.573, 7.68, 11.149], [1.402, 9.739, 12.949], [4.859, 0.7, 7.249], [0.18, 4.119, 9.048], [4.208, 8.824, 11.792], [7.264, 4.689, 12.621], [3.263, 0.778, 7.683], [5.85, 3.409, 9.239], [2.546, 5.917, 11.166], [3.914, 7.117, 8.729], [10.159, 9.804, 7.567], [3.015, 2.939, 9.404], [6.037, 6.415, 6.744], [4.265, 3.652, 8.71], [9.641, 4.595, 13.722], [5.872, 2.075, 10.142], [1.593, 3.382, 8.856], [3.095, 4.554, 11.964], [0.844, 1.93, 6.409], [7.196, 6.24, 7.903], [6.655, 10.052, 5.552], [10.175, 5.834, 5.423], [0.896, 1.255, 11.215], [0.478, 5.592, 9.58], [2.39, 1.992, 6.972], [0.674, 7.674, 10.742], [1.529, 0.835, 12.675], [7.415, 8.677, 5.946], [9.272, 6.283, 11.881], [9.862, 3.238, 10.122], [6.432, 9.517, 10.882], [9.21, 0.554, 8.078], [8.287, 7.394, 8.321], [9.906, 1.759, 10.762], [6.299, 2.237, 5.688], [8.869, 8.301, 5.302], [5.545, 8.177, 11.107], [10.222, 1.77, 7.609], [6.227, 6.92, 11.892], [9.223, 8.905, 12.115], [6.071, 5.291, 11.7], [7.6, 8.695, 7.588], [9.198, 0.671, 9.72], [2.43, 9.941, 7.213], [8.526, 5.596, 13.121], [7.917, 6.292, 17.369], [6.258, 10.085, 15.717], [10.384, 3.672, 15.993], [6.294, 9.531, 23.252], [6.369, 4.975, 17.845], [6.444, 5.925, 19.563], [2.796, 9.534, 23.254], [1.186, 5.729, 17.694], [4.505, 8.75, 17.557], [9.709, 10.034, 17.742], [4.491, 0.812, 17.571], [4.54, 7.129, 21.25], [9.851, 8.56, 19.174], [9.661, 9.319, 15.716], [4.538, 3.131, 22.826], [9.792, 7.092, 23.211], [1.042, 9.853, 21.441], [2.792, 4.279, 23.264], [7.93, 3.782, 17.428], [6.29, 1.838, 23.197], [2.763, 8.486, 19.373], [2.792, 0.468, 21.721], [1.034, 1.883, 21.241], [6.294, 0.469, 21.724], [4.538, 1.878, 21.24], [2.712, 4.008, 15.978], [9.793, 0.473, 21.727], [9.794, 9.536, 23.259], [9.706, 6.035, 19.464], [4.543, 9.851, 21.435], [8.042, 1.882, 21.245], [4.544, 8.385, 22.831], [0.976, 1.948, 19.146], [6.231, 9.998, 17.728], [1.04, 3.131, 22.831], [8.564, 7.619, 15.798], [6.287, 4.28, 23.254], [1.072, 7.322, 19.053], [8.081, 7.45, 19.167], [9.707, 4.822, 17.428], [8.045, 8.385, 22.832], [7.872, 1.193, 14.419], [6.29, 5.719, 21.73], [2.791, 5.72, 21.736], [2.891, 4.782, 17.769], [10.147, 3.35, 18.811], [1.043, 8.387, 22.836], [9.79, 1.84, 23.202], [2.696, 10.402, 15.753], [2.752, 0.665, 19.573], [2.752, 3.1, 18.793], [9.792, 5.722, 21.737], [8.046, 7.131, 21.249], [2.828, 9.954, 17.742], [9.813, 0.756, 19.595], [6.273, 8.484, 19.336], [8.043, 4.605, 21.444], [8.046, 9.854, 21.439], [2.871, 5.971, 19.592], [2.792, 7.092, 23.207], [6.212, 0.76, 19.54], [2.788, 1.838, 23.192], [1.041, 4.606, 21.449], [6.295, 7.089, 23.202], [4.487, 7.442, 19.121], [5.723, 3.375, 18.767], [4.538, 4.602, 21.439], [8.04, 3.133, 22.831], [9.79, 4.282, 23.263], [4.472, 1.908, 19.182], [0.867, 1.597, 13.956], [1.038, 7.134, 21.253], [4.723, 0.627, 11.338], [8.078, 0.698, 17.572], [1.218, 8.952, 15.097], [1.256, 8.579, 17.366], [7.957, 6.708, 14.173], [0.922, 0.727, 17.575], [1.118, 5.17, 14.761], [3.132, 1.993, 14.948], [7.946, 8.719, 17.505], [7.879, 10.467, 12.258], [3.112, 1.198, 12.774], [9.489, 2.529, 14.292], [4.589, 5.913, 17.545], [5.261, 2.018, 15.048], [3.092, 3.26, 10.977], [1.805, 7.14, 14.046], [2.248, 4.195, 13.253], [2.3, 7.989, 12.166], [5.924, 0.354, 13.129], [8.04, 2.233, 19.021]]}, "notes_on_the_results": {"known_limit": "Where our DFT code holds a lanthanide's 4f shell in the core, it uses pslibrary's PAW files with an added f projector. That projector was set by agreement with VASP, so a repeat in VASP isn't wholly independent. "}, "run_times": ["melt and quench of 2 cells with the learned potential PET-MAD, 64 runs (164 atoms): 3,044 to 5,144 s each on 4 vCPUs (AMD EPYC).", "r²SCAN relaxation in our DFT code, 128 runs (164 atoms): 127 to 1,263 s each on 16 vCPUs (AMD EPYC, Intel Xeon).", "HSE06 single point in our DFT code, 4 runs (164 atoms): 567 to 900 s each on 16 vCPUs (AMD EPYC)."]}